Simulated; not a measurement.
{"formula": "Y3ScC2Se2", "space_group": "P3m1", "property": "spin–orbit splittings at the band edges", "method": {"name": "r²SCAN with spin–orbit coupling", "program": "dft", "known_error": "In our tests on 11 semiconductors with no atom heavier than tellurium, r²SCAN's split-off energies were typically 5% under the measured ones (in Carrier and Wei, arXiv:cond-mat/0403409), while its gaps are usually too narrow, and its spin splittings have had only one test against measurement (Sakano et al., arXiv:1205.3005)."}, "notes": ["The bands, and so the gap, were made self-consistent with spin–orbit coupling, with no atom moved."], "caution": "The crystal's structure or ground state is in some doubt; see the notes after the results.", "structure": {"cell": {"a": 3.705, "c": 13.01}, "sites": [["Y", "1a", 0, 0, 0], ["Y", "1a", 0, 0, 0.3073], ["Y", "1b", "1/3", "2/3", 0.5132], ["Sc", "1b", "1/3", "2/3", 0.8064], ["C", "1c", "2/3", "1/3", 0.4105], ["C", "1c", "2/3", "1/3", 0.8985], ["Se", "1a", 0, 0, 0.668], ["Se", "1b", "1/3", "2/3", 0.154]], "relaxed_in": "r²SCAN", "starting_structure": "a calculated one from the Open Quantum Materials Database"}, "values": {"r²SCAN_gap_without_the_coupling_eV": 0.12, "r²SCAN_gap_with_the_coupling_eV": 0.0}, "ground_state": {"method": "r²SCAN", "program": "dft", "energy_above_hull_meV_per_atom": 32, "magnetic_order": "none"}, "notes_on_the_results": {"notes": ["With the coupling any gap is under 0.05 eV in this functional, so there are no band edges to tell of.", "HSE06 with the coupling keeps a gap, of 0.33 eV.", "The remaining notes are on the crystal's structure and ground state.", "In r²SCAN, a gap as narrow as this crystal's is often half the real one, or less."]}, "run_times": {"this_property": ["r²SCAN+SOC single point with band energies (8 atoms, 144 k-points, with a search for the band edges over many further k-points): 18 s on 16 vCPUs (AMD EPYC)."]}}